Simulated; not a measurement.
{"formula": "Sc2Cu4Be3", "space_group": "Fmmm", "property": "relaxed structure and formation energy", "method": {"name": "r²SCAN", "program": "dft", "known_error": "On alloys and other crystals with few anions or none in our tests, it missed measured formation enthalpies by 0.05 eV per atom and volumes by 1.5% on average. Its competing phases and elements may have used any of our builds. Put on one zero, their energies agreed within 0.13 meV per atom in nine of ten, but about one magnetic run in fifty ended in another state."}, "notes": ["A learned potential took the relaxation's first steps, and DFT finished it. No distortion of lower symmetry was looked for, except any that an order of spins or orbitals brings, so the crystal may be unstable against one.", "The hull is built from a list of measured and predicted phases of these elements, in the same method. Most of those were relaxed by a learned potential and then loosely by DFT, which in a few left the potential's cell as it was.", "In our tests the cohesive energies of 22 transition metals missed by 0.4 eV per atom on average, and a compound carries its elements' errors in proportion.", "The states at the Fermi level are averaged over about 0.1 eV.", "A label such as Be1 counts that element's sites, in the structure's order.", "The formation energy is relative to hcp Sc (ferromagnetic in r²SCAN, unlike the real metal; the moments lower that metal by about 40 meV per Sc atom), fcc Cu and hcp Be.", "Our list of phases has no other structure of this formula, so none was compared."], "structure": {"cell": {"a": 4.607, "b": 8.196, "c": 11.934}, "sites": [["Sc", "8i", 0, 0, 0.3651], ["Cu", "16m", 0, 0.1677, 0.1638], ["Be", "4a", 0, 0, 0], ["Be", "8e", 0.25, 0.25, 0]], "relaxed_in": "r²SCAN", "before_relaxation": {"source": "a guess, made by putting other elements into another crystal's structure, and relaxing or resizing it with learned potentials", "space_group": "Fmmm", "cell": {"a": 4.609, "b": 8.156, "c": 12.026}, "sites": [["Sc", "8i", 0, 0, 0.3618], ["Cu", "16m", 0, 0.1696, 0.1627], ["Be", "4a", 0, 0, 0], ["Be", "8e", 0.25, 0.25, 0]]}}, "values": {"formation_energy_eV_per_atom": -0.236, "energy_above_hull_meV_per_atom": 0, "cohesive_energy_eV_per_atom": 4.13, "band_gap_eV": 0.0, "states_at_fermi_level_per_eV_per_atom": 0.51, "unenhanced_sommerfeld_coefficient_mJ_per_K2_per_mol_of_atoms": 1.2, "density_g_per_cm3": 5.47, "volume_Å3_per_atom": 12.52, "magnetic_order": "none", "dimensions_of_bonding": 3, "is_polar": false, "nearest_neighbours_Å": {"Be–Be": 2.3, "Cu–Be": 2.37, "Sc–Cu": 2.7}, "neighbours": {"Sc": "8 Cu (4 at 2.70, 2 at 2.75 and 2 at 2.77 Å), 6 Be (2 at 2.81 and 4 at 2.85 Å) and 1 Sc at 3.22 Å", "Cu": "3 Be (2 at 2.37 and 1 at 2.39 Å), 4 Cu (1 at 2.46, 2 at 2.67 and 1 at 2.75 Å) and 4 Sc (2 at 2.70, 1 at 2.75 and 1 at 2.77 Å)", "Be1": "4 Be at 2.35 Å, 4 Cu at 2.39 Å and 4 Sc at 2.81 Å [icosahedron]", "Be2": "4 Be (2 at 2.30 and 2 at 2.35 Å), 4 Cu at 2.37 Å and 4 Sc at 2.85 Å [icosahedron]"}, "lowest_mixture_of_other_formulas": [{"formula": "ScCu2Be3", "space_group": "P6/mmm", "share_of_atoms": 0.667, "formation_energy_eV_per_atom": -0.228, "structure_is_by_analogy": true}, {"formula": "ScCu2", "space_group": "I4/mmm", "share_of_atoms": 0.333, "formation_energy_eV_per_atom": -0.245, "structure_is_from": "the Materials Project"}], "energy_above_that_mixture_meV_per_atom": -2}, "notes_on_the_results": {"notes": ["The relaxed crystal is itself among the listed phases, one built by analogy with a form of Sc₂Ni₃Cu₄.", "No lower state came from starting with parallel or opposed spins. The first, coarse run had moments, which died in the relaxation."]}, "run_times": {"relaxation_and_ground_state": ["The learned potential PET-MAD, first guess at the structure, which DFT may not use (9 atoms): 14 s on 4 vCPUs (AMD EPYC).", "r²SCAN single point, 8 runs (9 atoms): from 11 s (384 k-points, light settings) to 54 s (864 k-points) on 4 vCPUs (Intel Xeon), summing to 3.2 min.", "r²SCAN single point, 4 runs (18 atoms, spin-polarised, light settings): from 5 s to 15 s (both of those: 192 k-points) on 16 vCPUs, summing to 35 s.", "r²SCAN relaxation, 3 runs (9 atoms): from 11 s (864 k-points, 4 steps) to 16 s (324 k-points, spin-polarised, 7 steps) on 16 vCPUs (Intel Xeon), summing to 43 s.", "r²SCAN single point with band energies (9 atoms, 480 k-points, bands at 313 k-points): 7 s on 16 vCPUs (Intel Xeon).", "Together these used 36 vCPU-minutes."]}}